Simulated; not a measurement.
{"formula": "Cs3SrGe2Cl9", "space_group": "P-3m1", "property": "refractive index and optical absorption", "method": {"name": "r²SCAN+rVV10 by independent particles, moved to HSE06's gap, without excitons, local fields, phonons or spin–orbit coupling", "program": "dft", "known_error": "In our tests on 54 crystals with direct gaps over 1.2 eV, it missed the refractive index measured below the gap by 3% on average, while Abbe numbers were about a quarter too high, and absorption near the edge was often only half the measured."}, "notes": ["The onsets share the error of HSE06's gap. In our tests on 31 oxides and halides of Zn, Cd, Ga, In, Ge, Sn or Sb, HSE06's gap was nearly always narrower than the measured one, by 0.55 eV on average.", "The remaining notes are on the crystal's structure and ground state.", "The gap of a halide in r²SCAN+rVV10 is typically 25 to 35% too narrow, by our tests."], "caution": "Some of these results are doubtful; see the notes after them.", "values": {"refractive_index_at_long_wavelengths": 1.92, "electronic_permittivity": 3.68, "refractive_index_at_589_nm": 2.0, "refractive_index_at_589_nm_by_polarisation": {"across c": 2.01, "along c": 1.99}, "birefringence_at_long_wavelengths": 0.011, "birefringence_at_589_nm": 0.017, "abbe_number": 13, "onset_of_direct_absorption_at_1_per_μm_eV": 3.37, "onset_above_band_gap_eV": 0.09, "onset_of_direct_absorption_at_10_per_μm_eV": 3.65, "direct_absorption_at_589_nm_per_μm": 0, "efficiency_of_an_ideal_solar_cell_0.5_μm_thick_by_direct_absorption_percent": 1.9}, "structure": {"cell": {"a": 7.594, "c": 9.314}, "sites": [["Cs", "1a", 0, 0, 0], ["Cs", "2d", "1/3", "2/3", 0.3257], ["Sr", "1b", 0, 0, 0.5], ["Ge", "2d", "1/3", "2/3", 0.8425], ["Cl", "3e", 0.5, 0, 0], ["Cl", "6i", 0.1737, 0.8263, 0.6754]], "relaxed_in": "r²SCAN+rVV10", "starting_structure": "a calculated one from the Alexandria database"}, "ground_state": {"method": "r²SCAN+rVV10", "program": "dft", "energy_above_hull_meV_per_atom": 39, "magnetic_order": "none"}, "notes_on_the_results": {"notes": ["Every transition is moved up by 0.52 eV, which makes the least direct gap 3.28 eV, as in HSE06. That is also its band gap.", "The transition across r²SCAN+rVV10's least direct gap, at Γ, is allowed: its Kane energy 2|p|²/m is 2.02 eV, as a mean over polarisations (0.00 across c and 6.1 along c).", "Some polarisation reaches 1 per μm at 3.30 eV, and at 3.45 eV all of them do, a spread of 0.15 eV. By axis, it is first reached at 3.45 eV across c and 3.30 eV along c.", "Up to 10 eV, the mean ε₂, smoothed by 0.1 eV, has peaks of 3.8 at 4.4 eV, 2.5 at 5.4 eV, 4.0 at 6.8 eV and 3.8 at 9.0 eV.", "Spin–orbit coupling, which is left out, narrows the band gap by 0.06 eV, and may move the onsets by as much."]}, "run_times": {"this_property": ["HSE06 single point with band energies (15 atoms, 18 k-points, bands at 1 k-point): 22 s on 16 vCPUs (Intel Xeon).", "r²SCAN+rVV10 single point with independent-particle optics (15 atoms, 36 k-points, 150 bands, k·p interpolation between the k-points): 78 s on 4 vCPUs (Intel Xeon).", "r²SCAN+rVV10 single point with independent-particle optics (15 atoms, 36 k-points, 1 k-point for the optics, 39 empty bands): 38 s on 4 vCPUs (Intel Xeon).", "Together these used 14 vCPU-minutes."]}}